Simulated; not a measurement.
{"formula": "Na2TlSbS4", "space_group": "P-42_1c", "property": "refractive index and optical absorption", "method": {"name": "r²SCAN+rVV10 by independent particles, moved to HSE06's gap, without excitons, local fields, phonons or spin–orbit coupling", "program": "dft", "known_error": "In our tests on 54 crystals with direct gaps over 1.2 eV, it missed the refractive index measured below the gap by 3% on average, while Abbe numbers were about a quarter too high, and absorption near the edge was often only half the measured."}, "notes": ["If p, d or f levels of Tl and Sb form a band edge, spin–orbit coupling mixes them, which can brighten a weak or forbidden transition, though not one that parity forbids.", "The onsets share the error of HSE06's gap. In our tests on 150 semiconductors to which it gave 1 to 4 eV, HSE06 missed the measured gap by 0.3 eV on average, and was up to about 1 eV too narrow in ionic ones.", "Coordinates of k are in the reciprocal axes of the conventional cell.", "The remaining notes are on the crystal's structure and ground state.", "The gap in r²SCAN+rVV10 is typically 20 to 30% too narrow, by our tests."], "caution": "Some of these results are doubtful; see the notes after them.", "structure": {"cell": {"a": 7.041, "c": 7.886}, "sites": [["Na", "4d", 0, 0.5, 0.104], ["Tl", "2a", 0, 0, 0], ["Sb", "2b", 0, 0, 0.5], ["S", "8e", 0.1682, 0.226, 0.3411]], "relaxed_in": "r²SCAN+rVV10", "starting_structure": "a calculated one, made by putting other elements into a structure from the Materials Project or the Crystallography Open Database and relaxing it with the learned potential PET-OMat"}, "values": {"refractive_index_at_long_wavelengths": 2.38, "electronic_permittivity": 5.66, "refractive_index_at_589_nm": 2.56, "refractive_index_at_589_nm_by_polarisation": {"across c": 2.58, "along c": 2.5}, "birefringence_at_long_wavelengths": 0.061, "birefringence_at_589_nm": 0.078, "abbe_number": 8.9, "onset_of_direct_absorption_at_1_per_μm_eV": 2.93, "onset_above_band_gap_eV": 0.22, "onset_of_direct_absorption_at_10_per_μm_eV": 3.07, "direct_absorption_at_589_nm_per_μm": 0, "efficiency_of_an_ideal_solar_cell_0.5_μm_thick_by_direct_absorption_percent": 4.9}, "ground_state": {"method": "r²SCAN+rVV10", "program": "dft", "energy_above_hull_meV_per_atom": 0, "magnetic_order": "none"}, "notes_on_the_results": {"notes": ["Every transition is moved up by 0.56 eV, which makes the least direct gap 2.93 eV, as in HSE06. The band gap in HSE06 is 2.71 eV, and without phonons nothing is absorbed between the two.", "The transition across r²SCAN+rVV10's least direct gap, at a point near k = (0.27, 0, 0), is weak: its Kane energy 2|p|²/m is 0.48 eV, as a mean over polarisations (0.72 across c and 0.00 along c). The first transition at that point whose mean Kane energy is 1 eV or more lies 0.83 eV higher.", "The polarisations' onsets lie close together: their spread, from where one reaches 1 per μm to where all do, is 0.05 eV.", "Up to 10 eV, the mean ε₂, smoothed by 0.1 eV, has peaks of 6.0 at 4.0 eV, 8.8 at 6.2 eV, 8.6 at 6.7 eV and 5.5 at 8.0 eV.", "Sunlight (AM1.5G) offers 3.9 mA/cm² above the band gap of 2.71 eV, of which a film 500 nm thick on a mirror, with no reflection at its front, absorbs 2.2 by direct transitions. With only the radiative loss of a perfect absorber with that gap, a film's efficiency would be 4.9%.", "Spin–orbit coupling, which is left out, narrows the least direct gap by 0.09 eV, and may move the onsets by as much."]}, "run_times": {"this_property": ["HSE06 single point with band energies (16 atoms, 32 k-points, bands at 6 k-points): 57 s on 16 vCPUs (Intel Xeon).", "r²SCAN+rVV10 single point with independent-particle optics (16 atoms, 48 k-points, 142 bands, k·p interpolation between the k-points): 82 s on 4 vCPUs (Intel Xeon).", "r²SCAN+rVV10 single point with independent-particle optics (16 atoms, 48 k-points, 1 k-point for the optics, 28 empty bands): 43 s on 4 vCPUs (Intel Xeon).", "Together these used 24 vCPU-minutes."]}}